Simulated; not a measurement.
{"material": "amorphous SiO₂/largely crystalline HfO₂ with an oxide layer of Mg, at 3.6×10¹⁴ cations/cm²", "family": "thinner and thicker dipole layers between amorphous silica and largely crystalline hafnia", "design": {"dopant": "Mg", "codopant": null, "share": 50, "cations": 4}, "added_cations_1e14_per_cm2": {"Mg": 3.63}, "method": "Learned potentials made this structure. NEP89 quenched the two films, and PET-MAD relaxed them, and then, with every mass set to 25 u, melted the middle of the stack at 5000 K, held it at 3200 K for 4.5 ps, cooled it to 1400 K in 9 ps and then to 100 K, and relaxed it. r²SCAN at 500 eV (PAW, Γ point, dipole correction) then relaxed it for up to 12 steps, towards 0.12 eV/Å. Atoms tagged 0 stayed where the potentials put them, and those tagged 2 moved as one body. The undoped stacks' and crystalline oxides' values were calculated beforehand in the DFT code, with the same PAW files. A threshold shift is the vacuum step of a blank, which is the same stack with a layer of HfO₂, less this stack's. The blank's layer has as many cations as this one. What HSE06 adds to the blank is taken from a blank with eight. No cell was tested for whether bonds still join the silica to the hafnia.", "check_against_measurements": "At this dose the method failed its check. With La, Al and Y, mean shifts from the blank were 0.165 V off, where predicting no shift gives 0.166, though the three came out in the measured order. From the stack with no layer, which wasn't the check's zero, they were 0.05 V off. The measured values were interpolated or scaled from other doses, and the other elements and quantities are unchecked at this one. Measured with Mg alone, in other stacks: −0.2 V (Ritzenthaler et al., ICICDT 2015) and −0.5 V (Sato et al., VLSI Symposium 2008), both at unknown doses.", "limits": "There is no silicon channel, gate metal or fixed charge, and the layer was put at the interface by hand. The potentials have no explicit long-range electrostatics. PET-MAD's energies favour large dipoles more than r²SCAN's do, so it probably exaggerates differences between layers. The slab's free faces can set its gap. The melt's height is fixed by an assumed volume for each oxide, which the added thickness mostly repeats.", "note": "This is one small glass. Its step scatters from glass to glass by 0.6 to 1.2 V, depending on the layer, so only the mean of many is a prediction. A state's shares are as the DFT code divides it among the atoms, and another division would give other shares.", "zero_of_the_shifts": "The blank only adds HfO₂ to HfO₂, which should shift nothing, yet its vacuum step lies 0.21 ± 0.05 V from that of the stack with no layer, for an unknown cause. So the zero of these shifts is unsure by about that much, and those from the blank were mostly more negative than the measured ones.", "threshold_shift_of_all_cells_V": {"mean": -0.235, "standard_error": 0.078, "cells": 127, "mean_from_the_stack_with_no_layer": -0.021}, "r2SCAN": {"vacuum_step_hafnia_less_silica_eV": -2.7, "slab_gap_eV": 3.408, "highest_filled_state_shares": {"O": 0.95, "Si": 0.04, "Hf": 0.0, "Mg": 0.02}, "lowest_empty_state_shares": {"O": 0.39, "Si": 0.0, "Hf": 0.61, "Mg": 0.0}, "threshold_shift_V": 1.237, "largest_force_left_eV_per_angstrom": 0.103, "dopants": {"Mg": {"effective_coordination_number": 3.84, "oxygen_bond_angstrom": 1.986, "share_of_its_oxygens_on_Si": 0.67, "share_of_its_oxygens_on_Hf": 0.5}}, "Si_O_Si_bridges": 43, "oxygens_on_one_Si": 10, "O_O_bonds": 0}, "structure_from_the_learned_potentials": {"cell_angstrom": [10.5, 10.5, 27.0], "elements": "O Si O Si O O Si Si O Si O Si O O O O Si O O O O Si Si O O O Si O O O O O Si O O O O Si O O O O Si O O Si Si Si O O O Si O O Si O O O O O O Si Si O O O O O Si Si Si Si O O O O O Hf O Hf O Hf O O O O Hf O O O Hf O O O Hf Hf O O O O O Hf O O O Hf O O O O O Hf Hf Hf Hf Hf Hf O O Hf O O O O Hf Hf O Hf O O Hf O Hf O O O O Hf Hf Hf O O O O O Mg O Mg Mg Mg O O", "tags": "11000111100000111010100001100110101010001001010000001100100111111111110012121112111122121221121111122122122212211212212221221212222211112212121111111111", "positions_angstrom": [[5.398, 10.063, 14.374], [6.737, 1.097, 10.515], [5.775, 4.204, 5.364], [0.482, 7.724, 6.007], [7.397, 4.171, 7.373], [2.774, 3.719, 9.804], [4.834, 7.687, 11.487], [0.24, 5.11, 12.923], [4.001, 4.324, 12.093], [7.151, 4.893, 5.927], [1.87, 5.605, 8.242], [2.647, 4.184, 8.252], [4.549, 8.046, 6.265], [10.038, 4.964, 7.238], [6.845, 2.362, 9.438], [7.578, 5.15, 9.967], [6.59, 6.384, 9.544], [0.224, 9.252, 5.462], [7.593, 7.669, 9.537], [6.677, 8.81, 7.378], [5.484, 1.057, 11.452], [1.114, 0.074, 5.915], [10.056, 5.0, 5.607], [2.691, 8.866, 8.168], [0.391, 0.531, 7.283], [8.399, 5.98, 14.597], [2.69, 3.607, 11.42], [0.072, 7.45, 7.582], [1.223, 1.496, 5.134], [10.12, 5.735, 9.688], [0.282, 1.145, 11.89], [8.544, 4.627, 5.103], [2.517, 8.992, 9.778], [0.797, 4.043, 5.127], [2.68, 2.045, 11.856], [3.434, 2.932, 5.418], [6.866, 10.219, 9.626], [5.918, 7.465, 6.896], [4.088, 4.281, 7.517], [10.306, 6.548, 5.125], [3.749, 6.937, 12.574], [8.363, 1.619, 7.468], [0.286, 5.98, 8.263], [9.468, 3.29, 10.598], [2.669, 10.062, 5.968], [6.805, 6.145, 14.881], [9.507, 0.617, 8.091], [7.537, 9.067, 8.723], [5.611, 6.534, 8.188], [2.092, 7.518, 5.955], [8.942, 9.605, 8.195], [4.738, 3.371, 6.321], [8.128, 1.189, 11.44], [9.966, 1.082, 9.525], [7.131, 2.637, 7.858], [1.788, 3.089, 7.38], [9.332, 5.296, 12.097], [5.706, 2.26, 7.091], [6.842, 6.506, 5.959], [5.597, 5.53, 13.96], [3.997, 8.67, 10.513], [9.574, 1.703, 10.934], [4.061, 5.433, 13.266], [5.515, 6.435, 10.749], [1.353, 4.373, 11.981], [1.5, 8.006, 10.482], [5.846, 8.585, 12.305], [2.158, 0.063, 10.145], [1.843, 0.651, 11.641], [9.076, 4.856, 10.558], [1.808, 2.898, 5.743], [3.081, 8.616, 6.602], [3.545, 0.366, 16.259], [1.916, 9.14, 21.893], [0.58, 3.458, 16.815], [5.416, 9.138, 21.889], [3.878, 5.684, 16.44], [0.186, 7.066, 17.787], [0.35, 8.433, 16.118], [3.667, 2.741, 21.456], [5.4, 2.854, 18.396], [3.776, 1.598, 17.826], [8.929, 0.442, 18.216], [1.879, 8.311, 18.185], [3.669, 4.21, 20.065], [7.169, 4.209, 20.074], [5.219, 4.1, 16.861], [1.925, 6.697, 21.838], [1.877, 0.661, 18.206], [0.166, 4.213, 20.077], [7.166, 2.736, 21.46], [0.268, 5.953, 16.103], [5.519, 8.1, 17.83], [8.916, 6.696, 21.845], [3.688, 7.096, 17.807], [10.457, 1.774, 17.747], [8.78, 8.983, 14.486], [7.179, 10.415, 16.386], [1.898, 5.708, 18.102], [1.92, 3.889, 21.885], [7.17, 1.484, 19.874], [5.207, 9.58, 16.209], [3.675, 6.738, 19.879], [0.159, 1.487, 19.879], [10.429, 4.234, 14.301], [5.419, 5.327, 20.362], [0.164, 9.459, 20.08], [7.169, 6.737, 19.883], [6.93, 5.237, 16.301], [3.665, 9.458, 20.073], [8.914, 3.888, 21.893], [9.33, 4.486, 16.046], [2.065, 4.752, 16.096], [3.668, 7.989, 21.466], [1.908, 9.658, 16.673], [0.166, 7.992, 21.473], [8.916, 5.328, 20.369], [3.305, 3.218, 16.73], [5.418, 1.444, 21.825], [7.167, 7.989, 21.47], [3.665, 1.483, 19.874], [2.434, 10.006, 12.666], [7.169, 9.456, 20.075], [5.418, 6.694, 21.839], [9.059, 9.677, 16.304], [0.165, 2.74, 21.463], [6.503, 7.638, 15.443], [5.418, 0.072, 20.356], [0.169, 6.739, 19.888], [8.914, 9.14, 21.897], [1.915, 0.076, 20.362], [5.414, 3.886, 21.886], [7.109, 6.856, 17.769], [6.162, 2.539, 16.068], [8.701, 2.786, 17.117], [8.996, 5.588, 18.056], [1.915, 1.448, 21.83], [8.915, 0.076, 20.363], [7.03, 1.59, 17.61], [1.92, 5.329, 20.363], [2.881, 5.028, 14.287], [8.913, 1.445, 21.836], [0.688, 6.658, 13.285], [5.48, 5.589, 18.33], [8.764, 8.099, 17.582], [9.914, 7.355, 14.56], [5.348, 0.292, 18.135], [6.965, 9.062, 13.778], [1.877, 7.934, 12.342], [4.568, 10.375, 12.614], [0.197, 0.472, 16.245], [3.461, 8.378, 16.2]]}, "structure_after_r2SCAN": {"cell_angstrom": [10.5, 10.5, 27.0], "elements": "O Si O Si O O Si Si O Si O Si O O O O Si O O O O Si Si O O O Si O O O O O Si O O O O Si O O O O Si O O Si Si Si O O O Si O O Si O O O O O O Si Si O O O O O Si Si Si Si O O O O O Hf O Hf O Hf O O O O Hf O O O Hf O O O Hf Hf O O O O O Hf O O O Hf O O O O O Hf Hf Hf Hf Hf Hf O O Hf O O O O Hf Hf O Hf O O Hf O Hf O O O O Hf Hf Hf O O O O O Mg O Mg Mg Mg O O", "tags": "11000111100000111010100001100110101010001001010000001100100111111111110012121112111122121221121111122122122212211212212221221212222211112212121111111111", "positions_angstrom": [[5.071, 10.65, 14.139], [6.669, 1.126, 10.45], [5.775, 4.204, 5.364], [0.482, 7.724, 6.007], [7.397, 4.171, 7.373], [2.716, 3.798, 9.829], [4.725, 7.885, 11.446], [0.178, 5.524, 12.909], [3.906, 4.52, 12.091], [7.151, 4.893, 5.927], [1.87, 5.605, 8.242], [2.647, 4.184, 8.252], [4.549, 8.046, 6.265], [10.038, 4.964, 7.238], [6.859, 2.406, 9.43], [7.487, 5.208, 10.042], [6.537, 6.444, 9.567], [0.224, 9.252, 5.462], [7.586, 7.69, 9.556], [6.677, 8.81, 7.378], [5.358, 1.165, 11.295], [1.114, 0.074, 5.915], [10.056, 5.0, 5.607], [2.691, 8.866, 8.168], [0.391, 0.531, 7.283], [8.145, 6.584, 14.403], [2.57, 3.821, 11.439], [0.072, 7.45, 7.582], [1.223, 1.496, 5.134], [10.075, 5.742, 9.676], [0.131, 1.238, 11.899], [8.544, 4.627, 5.103], [2.423, 9.181, 9.728], [0.797, 4.043, 5.127], [2.483, 2.26, 11.888], [3.434, 2.932, 5.418], [6.84, 10.23, 9.603], [5.918, 7.465, 6.896], [4.088, 4.281, 7.517], [10.306, 6.548, 5.125], [3.574, 7.154, 12.454], [8.363, 1.619, 7.468], [0.286, 5.98, 8.263], [9.349, 3.372, 10.704], [2.669, 10.062, 5.968], [6.565, 6.745, 14.735], [9.507, 0.617, 8.091], [7.537, 9.067, 8.723], [5.611, 6.534, 8.188], [2.092, 7.518, 5.955], [8.942, 9.605, 8.195], [4.738, 3.371, 6.321], [8.012, 1.199, 11.443], [9.877, 1.167, 9.529], [7.131, 2.637, 7.858], [1.788, 3.089, 7.38], [9.261, 5.494, 12.102], [5.706, 2.26, 7.091], [6.842, 6.506, 5.959], [5.369, 5.942, 13.963], [3.892, 8.932, 10.538], [9.434, 1.775, 10.932], [3.891, 5.696, 13.197], [5.426, 6.636, 10.732], [1.284, 4.704, 11.996], [1.378, 8.232, 10.429], [5.688, 8.753, 12.34], [2.081, 0.271, 10.095], [1.69, 0.853, 11.585], [9.007, 4.945, 10.59], [1.808, 2.898, 5.743], [3.081, 8.616, 6.602], [3.135, 1.386, 16.026], [1.476, 10.194, 21.684], [0.117, 4.471, 16.929], [4.977, 10.192, 21.68], [3.342, 6.694, 16.164], [-0.18, 8.073, 17.588], [-0.011, 9.381, 15.912], [3.227, 3.795, 21.246], [4.998, 3.908, 18.201], [3.376, 2.597, 17.624], [8.489, 1.388, 18.03], [1.472, 9.343, 17.987], [3.23, 5.264, 19.855], [6.729, 5.263, 19.864], [4.713, 5.082, 16.615], [1.485, 7.751, 21.628], [1.457, 1.648, 17.99], [-0.274, 5.267, 19.867], [6.726, 3.79, 21.25], [-0.141, 6.918, 15.938], [5.126, 9.115, 17.509], [8.476, 7.75, 21.635], [3.253, 8.072, 17.562], [10.03, 2.676, 17.557], [8.457, 9.696, 14.313], [6.78, 11.359, 16.151], [1.472, 6.736, 17.94], [1.48, 4.943, 21.676], [6.731, 2.538, 19.664], [4.759, 10.611, 16.002], [3.235, 7.793, 19.67], [-0.281, 2.541, 19.669], [10.479, 4.903, 14.433], [4.979, 6.382, 20.152], [-0.276, 10.513, 19.87], [6.73, 7.791, 19.673], [6.655, 5.957, 16.223], [3.225, 10.512, 19.863], [8.475, 4.942, 21.684], [8.921, 5.412, 16.084], [1.558, 5.596, 15.861], [3.228, 9.044, 21.257], [1.496, 10.646, 16.447], [-0.274, 9.046, 21.264], [8.477, 6.383, 20.16], [2.792, 4.243, 16.746], [4.978, 2.499, 21.616], [6.727, 9.043, 21.26], [3.226, 2.538, 19.664], [2.271, 10.216, 12.612], [6.729, 10.51, 19.866], [4.978, 7.748, 21.63], [8.654, 10.581, 16.048], [-0.275, 3.795, 21.254], [6.267, 8.232, 15.296], [4.978, 1.126, 20.147], [-0.271, 7.793, 19.678], [8.475, 10.194, 21.688], [1.475, 1.13, 20.153], [4.974, 4.941, 21.677], [6.67, 7.83, 17.484], [5.481, 3.347, 15.907], [8.246, 3.661, 16.877], [8.599, 6.548, 17.878], [1.475, 2.503, 21.621], [8.475, 1.13, 20.154], [6.577, 2.546, 17.406], [1.48, 6.383, 20.154], [2.749, 5.316, 14.238], [8.473, 2.5, 21.627], [0.514, 7.118, 13.204], [4.995, 6.63, 18.063], [8.355, 9.05, 17.366], [9.654, 8.074, 14.336], [4.939, 1.286, 17.97], [6.666, 9.688, 13.639], [1.795, 8.232, 12.268], [4.294, 10.571, 12.362], [-0.238, 1.417, 16.02], [3.046, 9.385, 15.993]]}, "run_times": ["melt and quench of 2 cells with the learned potential PET-MAD, 64 runs (152 atoms): 2,771 to 5,399 s each on 4 vCPUs (AMD EPYC, Intel Xeon).", "r²SCAN relaxation, 128 runs (152 atoms): 72 to 537 s each on 16 vCPUs (AMD EPYC, Intel Xeon).", "HSE06 single point, 4 runs (152 atoms): 340 to 747 s each on 16 vCPUs (AMD EPYC, Intel Xeon)."]}